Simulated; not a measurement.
{"property": "migration barrier of a dopant or an impurity", "host": "Ni", "host_structure": "fcc", "guest": "Ge", "defect": "Ge on a site of Ni, paired with a vacancy of Ni", "definition": "The highest point of the lowest path that was found on which the guest can travel without end in at least one direction, counted from the defect's lowest form (a form is a relaxed local minimum). As for diffusion in equilibrium, the path needn't pass through that form, though a guest that starts there has to get out of it first. Only paths on which the vacancy stays within 3.5 Å of the guest's site count, so the path has any way that the vacancy needs round the guest as well as their exchange. It leaves out the energy to form the vacancy.", "method": "Plane-wave PAW DFT in our DFT code, on the host's r²SCAN lattice, with the supercell fixed and all atoms free. Forms were relaxed from many starts and joined by climbing-image elastic bands, in r²SCAN at 420 eV, in 108 sites with 2×2×2 k-points. In all it took 13 relaxations and 9 bands in r²SCAN. r²SCAN's barrier is from single points on the deciding structures, at 520 eV with 5×5×5 k-points. The moments were free, from one start in which none was reversed. There is no zero-point, thermal, spin–orbit or added dispersion term.", "known_errors": "r²SCAN missed 10 measured activation energies of solutes in Cu and Al by 0.23 eV on average (at worst 0.56 too low). No other host was checked. The search can miss a lower form or path. A second one, with other random starts and twice the effort, moved 3 of 97 barriers by over 0.1 eV. VASP, on the same structures, came within 0.02 eV of 18 r²SCAN barriers of closed-shell defects in hosts with a gap, on average, and 0.11 at worst.", "migration_barrier_eV": {"r2SCAN": 1.26}, "r2SCAN_barrier_is_for_travel": "in all three dimensions", "highest_hop_in_which_the_guest_moves": {"top_over_the_lowest_form_eV": {"r2SCAN": 0.74}, "top_over_its_own_lower_end_in_r2SCAN_as_relaxed_eV": 0.73}, "diffusion_by_thermal_vacancies": {"about": "The activation energy is the formation energy, less the binding (positive if they attract), plus the migration barrier, all in r²SCAN.", "r2SCAN_vacancy_formation_eV": 1.52, "r2SCAN_binding_of_the_lowest_pair_eV": 0.24, "r2SCAN_activation_energy_eV": 2.53}, "directions": {"about": "These are r²SCAN's as relaxed, and those by extent count from form A. Directions and planes are in the conventional cell, and stand for their equivalents, which together may span more dimensions than one path does. All but the lowest had a lighter search, and so are upper bounds.", "r2SCAN_barriers_by_extent_of_travel_eV": {"in all three dimensions": 1.21}}, "path": {"about": "Structures and energies here are r²SCAN's as relaxed, before the final single points, and energies count from form A. A letter stands for all of a form's copies by symmetry, and a hop may be taken either way. Up to five of the lowest forms are listed, with those on the path. Other atoms than those named may lie well off their sites.", "forms": {"A": {"r2SCAN_energy_eV": 0.0, "is": "Ge on a site of Ni, with a site of Ni empty 2.5 Å from its own. Nearest to the guest are 11 Ni at 2.42 to 2.54 Å."}, "B": {"r2SCAN_energy_eV": 0.25, "is": "Ge on a site of Ni, with a site of Ni empty 3.5 Å from its own. Nearest to the guest are 12 Ni at 2.47 to 2.49 Å."}}, "hops": [{"hop": 1, "between": ["A", "A"], "largest_moves": "Ni by 2.4 Å", "r2SCAN_energies_along_it_eV": [0.0, 0.28, 1.0, 1.21, 0.95, 0.27, 0.0], "is_the_highest": true}, {"hop": 2, "between": ["A", "A"], "largest_moves": "Ge by 2.3 Å", "r2SCAN_energies_along_it_eV": [0.0, 0.18, 0.59, 0.73, 0.57, 0.2, 0.0]}], "a_sequence_of_hops_that_repeats": [1, 2], "at_the_highest_saddle": "Nearest to the guest are 11 Ni at 2.27 to 2.57 Å."}, "r2SCAN_as_relaxed_by_sites_in_the_supercell_eV": {"108": 1.21}, "structures": {"about": "The cells are the host's r²SCAN ones. The atoms are those within 4.5 Å of the guest, in Å from it, as r²SCAN relaxed them. The saddle needn't lie beside the lowest form.", "space_group": "Fm-3m (225)", "conventional_cell_ang": [[3.478, 0.0, 0.0], [0.0, 3.478, 0.0], [0.0, 0.0, 3.478]], "supercell_ang": [[0.0, -10.433, 0.0], [-10.433, 0.0, 0.0], [0.0, 0.0, -10.433]], "lowest_form": ["Ge 0.00 0.00 0.00", "Ni 0.04 1.69 -1.74", "Ni -1.69 -0.04 -1.74", "Ni -1.69 -0.04 1.74", "Ni 0.04 1.69 1.74", "Ni 1.79 1.70 0.00", "Ni -1.70 -1.79 0.00", "Ni 1.81 -0.06 -1.75", "Ni 0.06 -1.81 -1.75", "Ni 0.06 -1.80 1.75", "Ni 1.80 -0.06 1.75", "Ni 1.80 -1.80 0.00", "Ni 0.04 3.41 0.00", "Ni -3.41 -0.04 0.00", "Ni 0.05 -0.05 -3.48", "Ni 0.05 -0.05 3.48", "Ni 3.54 -0.06 0.00", "Ni 0.06 -3.54 0.00", "Ni -3.40 1.68 -1.72", "Ni -1.68 3.40 -1.72", "Ni -3.40 1.68 1.72", "Ni -1.68 3.40 1.72", "Ni -1.68 1.68 -3.46", "Ni -1.68 1.68 3.47", "Ni 1.79 3.42 -1.74", "Ni -3.42 -1.79 -1.74", "Ni 1.80 3.42 1.74", "Ni -3.42 -1.80 1.74", "Ni 1.80 1.68 -3.48", "Ni -1.68 -1.80 -3.48", "Ni 1.80 1.68 3.48", "Ni -1.68 -1.80 3.48", "Ni -1.68 -3.54 -1.74", "Ni 3.54 1.68 -1.74", "Ni 3.54 1.68 1.74", "Ni -1.68 -3.54 1.74", "Ni 1.80 -1.80 -3.48", "Ni 1.80 -1.80 3.48", "Ni 3.54 -1.80 -1.74", "Ni 1.80 -3.54 -1.74", "Ni 1.80 -3.54 1.74", "Ni 3.54 -1.80 1.74"], "highest_saddle": ["Ge 0.00 0.00 0.00", "Ni -1.88 0.90 -0.90", "Ni 1.63 0.03 1.75", "Ni 1.63 -1.75 -0.03", "Ni 1.64 1.80 -0.02", "Ni 1.64 0.02 -1.80", "Ni -0.14 -1.72 1.72", "Ni -0.16 1.78 1.69", "Ni -0.16 -1.69 -1.78", "Ni -1.90 -1.63 -0.07", "Ni -1.90 0.07 1.63", "Ni -0.01 1.82 -1.82", "Ni 3.34 0.03 -0.03", "Ni -0.16 -3.44 -0.04", "Ni -0.16 0.04 3.44", "Ni -0.15 0.04 -3.49", "Ni -0.15 3.49 -0.04", "Ni -3.76 0.00 0.00", "Ni 3.34 -1.72 1.72", "Ni 3.34 -1.73 -1.78", "Ni 3.34 1.78 1.73", "Ni 1.59 -3.45 1.71", "Ni 1.59 -1.71 3.45", "Ni 3.34 1.78 -1.78", "Ni 1.58 1.78 3.45", "Ni 1.58 -3.45 -1.78", "Ni 1.59 3.51 1.71", "Ni 1.59 -1.71 -3.51", "Ni -1.88 1.73 -3.42", "Ni -1.88 3.42 -1.73", "Ni -1.89 -3.44 1.70", "Ni -1.89 -1.70 3.44", "Ni 1.63 3.54 -1.78", "Ni 1.63 1.78 -3.54", "Ni -1.89 -3.43 -1.77", "Ni -1.89 1.77 3.43", "Ni -1.88 3.48 1.68", "Ni -1.88 -1.68 -3.48", "Ni -3.63 -1.70 1.70", "Ni -3.61 1.77 1.68", "Ni -3.61 -1.68 -1.77"]}, "warnings_in_any_run_including_those_set_aside": {"cutoff_below_recommended": "The cutoff of 420 eV is below the recommended 500 eV.", "neb_electronic_states": "The barrier may be based on energies from two different electronic states."}, "run_times": ["a stretch of the search, which is many r²SCAN relaxations and elastic bands, in our DFT code, 2 runs (107 atoms): 1,043 to 6,364 s each on 32 vCPUs (AMD EPYC).", "r²SCAN single point, at the higher cutoff and on the finer mesh, in our DFT code, 5 runs (107 atoms): 181 to 260 s each on 16 vCPUs (AMD EPYC).", "r²SCAN single point, at the higher cutoff and on the finer mesh, in our DFT code, 10 runs (107 atoms): 732 to 1,264 s each on 32 vCPUs (AMD EPYC, Intel Xeon).", "r²SCAN relaxation and single point of a cell without the pair, in our DFT code, 3 runs (107 to 108 atoms): 285 to 460 s each on 16 vCPUs (AMD EPYC).", "r²SCAN relaxation and single point of a cell without the pair, in our DFT code, 6 runs (107 to 108 atoms): 806 to 1,675 s each on 32 vCPUs (AMD EPYC, Intel Xeon)."]}